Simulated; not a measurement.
{"formula": "ReP2O7", "space_group": "P-1", "property": "effective masses", "method": {"name": "r²SCAN without spin–orbit coupling or phonons, as the bare bands' conductivity masses, averaged over each edge's carriers at 300 K", "program": "The DFT code and BoltzTraP2 26.3.1"}, "notes": ["A carrier's mass is the harmonic mean over directions.", "The distance to the next band is the least at one k-point, among the states within 0.1 eV of the edge.", "Spin–orbit coupling on its heavy atoms can change the masses markedly.", "The moments are held in their order, which a real crystal may have lost at 300 K. Another order, even of nearly the same energy, can halve or double a heavy mass.", "Values are capped at 50 mₑ. A heavier mass is only rough, and the interpolation's noise can make it far too light.", "The remaining notes are on the crystal's structure and ground state.", "With spin–orbit coupling a gap in r²SCAN is usually too narrow, so it needn't be nearer the real one than the gap without.", "The magnetic orders were compared without spin–orbit coupling, which is strong on Re, and can change which is lowest.", "r²SCAN can choose the wrong magnetic order, or give one to a crystal that really has none."], "caution": "Some of these results are doubtful; see the notes after them.", "structure": {"cell": {"a": 4.88, "b": 6.988, "c": 8.15, "alpha": 91.68, "beta": 93.13, "gamma": 106.51}, "sites": [["Re", "1a", 0, 0, 0], ["Re", "1h", 0.5, 0.5, 0.5], ["P", "2i", 0.023, 0.6392, 0.2622], ["P", "2i", 0.3769, 0.7484, 0.8123], ["O", "2i", 0.137, 0.3316, 0.5883], ["O", "2i", 0.1114, 0.8225, 0.1621], ["O", "2i", 0.1897, 0.5303, 0.8577], ["O", "2i", 0.1918, 0.8891, 0.8234], ["O", "2i", 0.2839, 0.5694, 0.3059], ["O", "2i", 0.3726, 0.2067, 0.0603], ["O", "2i", 0.4578, 0.7339, 0.6355]], "relaxed_in": "r²SCAN", "starting_structure": "a calculated one from the Open Quantum Materials Database"}, "values": {"electron_mass_mₑ": 4.2, "electron_masses_by_direction_mₑ": {"at 7° from [1−11]": 2.8, "at 15° from [10−1]": 3.6, "at 21° from [110]": 16}, "electron_density_of_states_mass_mₑ": 3.7, "effective_density_of_conduction_states_at_300_K_per_cm3": 1.8e+20, "distance_to_the_next_conduction_band_of_its_spin_eV": 0.05, "hole_mass_mₑ": 6.7, "hole_masses_by_direction_mₑ": {"at 5° from [1−1−1]": 3.3, "at 29° from the normal to the bc plane": 7.2, "at 14° from [01−1]": "over 50"}, "hole_density_of_states_mass_mₑ": 9.3, "effective_density_of_valence_states_at_300_K_per_cm3": 7.1e+20, "distance_to_the_next_valence_band_of_its_spin_eV": 0.0}, "ground_state": {"method": "r²SCAN", "program": "dft", "energy_above_hull_meV_per_atom": 0, "magnetic_order": "antiferromagnetic"}, "notes_on_the_results": {"notes": ["Holes: 3.34 mₑ at 5° from [1−1−1], 7.22 at 29° from the normal to the bc plane and over 96 at 14° from [01−1], with a harmonic mean of 6.69. Their density-of-states mass, with all bands and valleys, is 9.27 mₑ. At the edge's own wavevector, the next band of its spin lies 0.06 eV lower. Among the states within 0.1 eV of the edge, that vertical distance falls to zero.", "The magnetic cell is twice as large as the crystal's primitive cell. That folds the bands, so the next band can be the same one, brought from another wavevector.", "The remaining notes are on the crystal's structure and ground state.", "The ground state's band edges weren't searched for again with spin–orbit coupling, so its gap with that may be too wide.", "Without a U, the gap in r²SCAN of a compound with moments on an open d shell can be several times too narrow."], "on_the_method": {"known_error": "We have no test on magnets or on bands as narrow as its electrons' and holes', whose masses depend strongly on the functional, and whose real carriers often hop as small polarons."}}, "run_times": {"this_property": ["r²SCAN single point with band energies, 6 runs (40 atoms, 80 k-points, spin-polarised): from 15 s (bands at 1 k-point) to 5.2 min (bands at 320 k-points) on 16 vCPUs, summing to 9.0 min.", "BoltzTraP2, band interpolation and Boltzmann transport (40 atoms, 24 bands, 338 irreducible k-points): 10 s on 4 vCPUs (AMD EPYC).", "Together these used 2.4 vCPU-hours."]}}